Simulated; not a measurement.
{"formula": "SrGeO3", "space_group": "Pm-3m", "property": "the electronic and static permittivities, Born charges and optical vibrations at Γ", "method": {"name": "the dielectric response, starting from the crystal as relaxed in PBE+D3", "program": "our DFT code", "as_run": ["Our DFT code calculated the response to a field and the vibrations at Γ by perturbation theory in PBE+D3, for the relaxed crystal. The k-mesh may be coarse for the vibrations. It wasn't refined further, since a small error in their forces would change the static permittivity by under 4%."], "in_general": "Perturbation theory gives the electronic permittivity and, except in most magnets, the Born charges. Where it can't take the ground state's functional, another stands in. Harmonic vibrations give the ions' part. Against measurements, r²SCAN's electronic permittivity was typically 5% off (HSE06's 2%), at worst 31% high or 66% low, and the top frequency 3%. Across 120 crystals, r²SCAN's static permittivity was typically 4% off below 20, and 21% above. Our DFT code gives the electrons' response and force constants. A repeat uses VASP. Our own scripts take slopes where runs give only forces or Berry phases, impose symmetry and sum rules, find the modes, and apply Gonze and Lee's formulas.", "caveats": ["In our tests r²SCAN's ε∞ was 7% above measurement in GaAs, but 29% in Cu₂O, whose band edge has d states."]}, "caution": "Some of these results are doubtful; see the notes after them.", "values": {"electronic_permittivity": null, "static_permittivity": null, "refractive_index": null, "birefringence": null, "lowest_optical_vibration_at_Γ_in_cm⁻¹": null, "highest_vibration_at_Γ_without_the_longitudinal_shift_in_cm⁻¹": null, "highest_vibration_at_Γ_with_the_longitudinal_shift_in_cm⁻¹": null}, "structure": {"cell": {"a": 3.827}, "sites": [["Sr", "1a", 0, 0, 0], ["Ge", "1b", 0.5, 0.5, 0.5], ["O", "3c", 0, 0.5, 0.5]], "relaxed_in": "PBE+D3", "starting_structure": "a measured one from the Crystallography Open Database"}, "notes_on_the_results": {"notes": ["Our DFT code calculated the response to a field and the vibrations at Γ by perturbation theory in PBE+D3, for the relaxed crystal. The k-mesh may be coarse for the vibrations. It wasn't refined further, since a small error in their forces would change the static permittivity by under 4%.", "This tool's values are printed only as calculated, and are too unsure to count as results. In PBE+D3 the gap is only 0.07 eV, which is under the limit that we set for relying on the response to a field.", "Electronic permittivity ε∞, with the ions held: 5.16. Well below the gap and above the vibrations, the mean gives a refractive index of 2.273. In PBE+D3, whose gaps are usually too narrow, the least direct gap is only 0.83 eV, so the index and the figures that follow from it may be too large. In our tests r²SCAN's ε∞ was 7% above measurement in GaAs, but 29% in Cu₂O, whose band edge has d states.", "Born charges in e, as means over directions: Sr +2.59, Ge +4.60, O −2.40 (principal values −3.86, −1.66 and −1.66).", "Static permittivity, with the ions free and the cell held: 24.5. Of the 19.3 that the ions add to the mean, 13.1 comes from the vibration at 244 cm⁻¹ (kinetic energy 62% O and 38% Ge) and 4.70 from that at 168 cm⁻¹ (58% Sr, 24% Ge and 19% O). The polar vibrations' mean frequency, weighted by what each adds and taken over inverse squares, is 222 cm⁻¹.", "Optical vibrations at Γ, without the longitudinal shift, in cm⁻¹: 168* (×3), 244* (×3), 257 (×3), 586* (×3). Those marked * are infrared-active. The lowest one's kinetic energy is 58% Sr, 24% Ge and 19% O, and the highest one's 96% O. With the field that a long polar wave brings, the highest frequency in any direction is 715 cm⁻¹, and that vibration's kinetic energy is 87% O and 12% Ge."], "on_the_method": {"caveats": ["This tool's values are printed only as calculated, and are too unsure to count as results.", "In PBE+D3, whose gaps are usually too narrow, the least direct gap is only 0.83 eV, so the index and the figures that follow from it may be too large."]}}, "run_times": {"this_calculation": ["Our DFT code, PBE+D3 DFPT Γ-point phonons, permittivity and Born charges with their ground state (5 atoms, 500 k-points, 1,152-point non-uniform k-mesh for the field's response in a reduced basis): 68 s on 4 vCPUs (AMD EPYC)."]}}